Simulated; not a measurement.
{"formula": "Ca3Ag6In5", "space_group": "Immm", "property": "electric field gradients and quadrupole couplings", "method": {"name": "r²SCAN", "program": "dft", "known_error": "In our tests on 74 crystals, 83 quadrupole couplings of various elements lay typically 10% from the measured ones, and within 25% four times in five, though small ones can be far off."}, "notes": ["The gradients are for atoms at rest. Vzz is the tensor's principal value of largest size. A coupling is the size of eQVzz/h, for the isotope's tabulated quadrupole moment Q (Stone, IAEA, INDC(NDS)-0833, 2021). A site's number counts its element's sites in the structure's order.", "Spin–orbit coupling is left out, which can move the gradients at and beside In. In our tests it moved some heavy elements' by next to nothing, and Bi's in Bi₂Se₃ by over half."], "caution": "Some of these results are doubtful; see the notes after them.", "structure": {"cell": {"a": 4.76, "b": 9.854, "c": 13.745}, "sites": [["Ca", "2a", 0, 0, 0], ["Ca", "4i", 0, 0, 0.3082], ["Ag", "4h", 0, 0.19, 0.5], ["Ag", "8l", 0, 0.2756, 0.1228], ["In", "2d", 0.5, 0, 0.5], ["In", "8l", 0, 0.3516, 0.327]], "relaxed_in": "r²SCAN", "starting_structure": "a calculated one from the Alexandria database"}, "values": {"sites": {"Ca1": {"Vzz_1e21_V_per_m2": 1.88, "asymmetry": 0.04, "isotope": "43Ca", "quadrupole_coupling_size_MHz": 1.86, "highest_NQR_line_MHz": 0.398}, "Ca2": {"Vzz_1e21_V_per_m2": 0.52, "asymmetry": 0.02, "isotope": "43Ca", "quadrupole_coupling_size_MHz": 0.516, "highest_NQR_line_MHz": 0.111}, "Ag1": {"Vzz_1e21_V_per_m2": 5.85, "asymmetry": 0.3}, "Ag2": {"Vzz_1e21_V_per_m2": 7.02, "asymmetry": 0.56}, "In1": {"Vzz_1e21_V_per_m2": 4.11, "asymmetry": 0.7, "Vzz_axis": "along a", "isotope": "115In", "quadrupole_coupling_size_MHz": 76.8, "highest_NQR_line_MHz": 12.3}, "In2": {"Vzz_1e21_V_per_m2": 8.8, "asymmetry": 0.07, "Vzz_axis": "at 85° to its shortest bond (to Ag)", "isotope": "115In", "quadrupole_coupling_size_MHz": 164, "highest_NQR_line_MHz": 27.4}}}, "ground_state": {"method": "r²SCAN", "program": "dft", "energy_above_hull_meV_per_atom": 19, "magnetic_order": "none"}, "notes_on_the_results": {"notes": ["At In1, a coarser mesh of k-points changes the gradient by 5%.", "By Löwdin's projections, In1's p orbital along the axis of Vzz holds 0.94 electrons, and the two across it 0.94 each on average; In2's p orbital along the axis of Vzz holds 0.76 electrons, and the two across it 0.89 each on average. These counts move charge from anions to cations, so they compare only between sites with like neighbours, and to about 0.03 electron. In our tests an imbalance of under 0.2 electron followed the gradient poorly.", "At Ca1, Ca2, Ag1 and Ag2, a coarser mesh of k-points may change the gradient by up to a quarter, or by 0.04 × 10²¹ V/m² where it is small."]}, "run_times": {"this_property": ["r²SCAN single point with electric field gradients, 2 runs (14 atoms): 9 s (288 k-points) and 13 s (675 k-points) on 16 vCPUs (AMD EPYC).", "r²SCAN single point (14 atoms, 288 k-points): 23 s on 16 vCPUs (Intel Xeon).", "Together these used 12 vCPU-minutes."]}}